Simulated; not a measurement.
{"property": "migration barrier of a dopant or an impurity", "host": "GaSb", "host_structure": "zinc-blende", "guest": "S", "defect": "interstitial S", "charge": 0, "unpaired_electrons": 0, "choice_of_charge": "A rough first look in r²SCAN tried the charges +2, 0 and −2, and set aside +2 and −2, for which it had no lowest form that held its carriers. This one was taken as the only one left. It needn't be the stable one at a given Fermi level.", "definition": "The highest point of the lowest path that was found on which the guest can travel without end in at least one direction, counted from the defect's lowest form (a form is a relaxed local minimum), at a fixed charge and spin. As for diffusion in equilibrium, the path needn't pass through that form, though a guest that starts there has to get out of it first. The guest may take a host atom's site while that atom stays beside it (within 3.3 Å for the lowest form, unless the path has a lower one, and about 4.7 Å on the way, or 0.3 Å more in the larger cell). It leaves out the energy to form the defect, and any trapping at others.", "method": "Plane-wave PAW DFT in our DFT code, on the host's r²SCAN lattice, with the supercell fixed and all atoms free. Forms were relaxed from many starts and joined by climbing-image elastic bands, in r²SCAN at 420 eV, in 64 sites with 2×2×2 k-points. The search then went on from its low forms and hops in 128 sites with one mean-value k-point. In all it took 63 relaxations and 43 bands in r²SCAN. r²SCAN's barrier is from single points on the deciding structures, at 520 eV with 2×2×2 k-points. HSE06's adds to each of those the change from r²SCAN to HSE06 in the 64-site cell, where both relaxed the forms and the bands. HSE06 had no search of its own. The barrier has no spin polarisation. Single points at 420 eV, with the searches' k-points, then tested the lowest form and the highest saddle against r²SCAN's triplet and, if that lay under 2.5 eV above, against a start with opposite spins. Warnings about magnetism can come from those. There is no zero-point, thermal, spin–orbit or added dispersion term.", "known_errors": "Against measured barriers of interstitials, r²SCAN missed 13 in covalent semiconductors, mostly silicon, by 0.11 eV on average (at worst 0.75 too low); 5 of H, Li and He in TiO₂, SnO₂ and In₂O₃ by 0.42 eV on average (at worst 1.15 too low); and 10 loosely measured ones, most in nitrides, by 0.43 eV on average (at worst 1.15 too low). HSE06 did about as well. None was of a halogen or in HfO₂, ZrO₂ or Al₂O₃, and a measured barrier can include trapping or be along a harder direction. The search can miss a lower form or path. A second one, with other random starts and twice the effort, moved 3 of 97 barriers by over 0.1 eV. VASP, on the same structures, came within 0.02 eV of 18 r²SCAN barriers of closed-shell defects in hosts with a gap, on average, and 0.11 at worst.", "doubts": ["Some of these results are doubtful; see the notes after them."], "migration_barrier_eV": {"r2SCAN": 0.81, "HSE06": 0.87}, "r2SCAN_barrier_is_for_travel": "in all three dimensions", "directions": {"about": "These are r²SCAN's as relaxed, and those by extent count from form A. Directions and planes are in the conventional cell, and stand for their equivalents, which together may span more dimensions than one path does. All but the lowest had a lighter search, and so are upper bounds.", "r2SCAN_barriers_by_extent_of_travel_eV": {"in all three dimensions": 0.94}}, "path": {"about": "Structures and energies here are r²SCAN's as relaxed, before the final single points, and energies count from form A. A letter stands for all of a form's copies by symmetry, and a hop may be taken either way. Up to five of the lowest forms are listed, with those on the path. Other atoms than those named may lie well off their sites. A hop's end can differ from its form's energy, since with few k-points the copies do, and since nearly alike structures count as one form.", "forms": {"A": {"r2SCAN_energy_eV": 0.0, "is": "S between the sites. Nearest to the guest are 1 Ga at 2.22 Å and 1 Sb at 2.38 Å."}, "B": {"r2SCAN_energy_eV": -0.1, "is": "S between the sites. Nearest to the guest are 1 Ga at 2.21 Å and 1 Sb at 2.40 Å."}}, "hops": [{"hop": 1, "between": ["A", "A"], "largest_moves": "S by 1.3 Å", "r2SCAN_energies_along_it_eV": [0.0, 0.01, 0.09, 0.63, 0.91, 0.54, 0.22, 0.19, 0.21]}, {"hop": 2, "between": ["A", "A"], "largest_moves": "S by 2.5 Å and Sb by 1.3 Å", "r2SCAN_energies_along_it_eV": [0.17, 0.22, 0.29, 0.32, 0.44, 0.51, 0.94, 0.41, 0.09, 0.02, 0.0], "is_the_highest": true}], "a_sequence_of_hops_that_repeats": [1, 2, 2], "at_the_highest_saddle": "Nearest to the guest are 2 Ga at 2.33 to 2.38 Å and 1 Sb at 2.39 Å."}, "r2SCAN_as_relaxed_by_sites_in_the_supercell_eV": {"64": 0.82, "128": 1.04, "64, for the larger cell's form and saddle": 0.8}, "structures": {"about": "The cells are the host's r²SCAN ones. The atoms are those within 4.5 Å of the guest, in Å from it, as r²SCAN relaxed them. The saddle needn't lie beside the lowest form.", "space_group": "F-43m (216)", "conventional_cell_ang": [[6.132, 0.0, 0.0], [0.0, 6.132, 0.0], [0.0, 0.0, 6.132]], "supercell_ang": [[0.0, 12.265, 12.265], [12.265, 0.0, 12.265], [12.265, 12.265, 0.0]], "lowest_form": ["S 0.00 0.00 0.00", "Ga 0.39 -0.98 -1.95", "Sb -1.94 1.36 0.27", "Sb 1.83 -2.42 -0.24", "Ga 0.00 2.64 1.59", "Sb 1.57 0.90 2.87", "Ga 3.10 -0.68 1.33", "Ga -3.19 -0.61 1.50", "Sb 1.65 0.86 -3.32", "Sb -1.45 -2.13 2.83", "Ga 0.09 -3.70 1.31", "Sb -1.50 -2.21 -3.23", "Sb 1.54 3.93 -0.15", "Ga 3.07 2.37 -1.68", "Ga -3.06 2.50 -1.81", "Ga 0.05 -0.62 4.42"], "highest_saddle": ["S 0.00 0.00 0.00", "Ga 1.24 1.91 0.52", "Ga -1.96 -1.29 0.40", "Sb -0.36 0.30 -2.34", "Sb 2.80 0.27 1.85", "Sb -0.40 -2.89 1.79", "Ga 1.15 -1.28 3.25", "Ga 1.29 -1.45 -3.24", "Sb -0.46 3.43 1.77", "Sb -3.51 0.34 1.73", "Sb 2.62 -2.75 -1.37", "Ga -1.96 1.83 3.27", "Ga -2.15 1.98 -3.10", "Sb 2.54 3.22 -1.41", "Ga 4.18 -1.22 0.15", "Ga 1.10 -4.32 0.14"]}, "notes_on_the_results": {"doubts": ["The final single points moved r²SCAN's barrier by -0.23 eV, so it depends on the k-points, or on which electronic state a run finds."]}, "warnings_in_any_run_including_those_set_aside": {"cutoff_below_recommended": "The cutoff of 420 eV is below the recommended 500 eV.", "lost_moment": "An atom or the cell lost its initial magnetic moment.", "neb_end_point": "The last end point has a residual force of 0.0717 eV/Å, so the barrier from this end point is underestimated."}, "run_times": ["a first look at one charge, with several r²SCAN relaxations side by side, in our DFT code (65 atoms): 1,253 s on 16 vCPUs (AMD EPYC).", "a stretch of the search, which is many r²SCAN relaxations and elastic bands, in our DFT code, 5 runs (65 to 129 atoms): 1,623 to 6,348 s each on 16 vCPUs (AMD EPYC).", "r²SCAN single point, in our DFT code, 2 runs (65 atoms): 78 to 83 s each on 16 vCPUs (AMD EPYC).", "r²SCAN single point, at the higher cutoff and on the finer mesh, in our DFT code, 4 runs (129 atoms): 189 to 257 s each on 16 vCPUs (AMD EPYC).", "relaxations in r²SCAN and then in HSE06, in our DFT code, 2 runs (65 atoms): 450 to 473 s each on 16 vCPUs (AMD EPYC).", "elastic bands in r²SCAN and then in HSE06, with their ends' relaxations, in our DFT code, 2 runs (65 atoms): 924 to 1,585 s each on 32 vCPUs (AMD EPYC).", "HSE06 single point, in our DFT code (65 atoms): 404 s on 16 vCPUs (AMD EPYC).", "r²SCAN single points that test a closed shell against spin-polarised states, in our DFT code (129 atoms): 476 s on 16 vCPUs (AMD EPYC).", "r²SCAN and HSE06 single points that test a closed shell against spin-polarised states, in our DFT code, 2 runs (65 atoms): 2,138 to 2,455 s each on 16 vCPUs (AMD EPYC)."]}